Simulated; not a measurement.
{"formula": "InPO4·2H2O", "space_group": "P2_1/c", "property": "refractive index and optical absorption", "method": {"name": "r²SCAN by independent particles, moved to HSE06's gap, without excitons, local fields, phonons or spin–orbit coupling", "program": "dft", "known_error": "In our tests on 54 crystals with direct gaps over 1.2 eV, it missed the refractive index measured below the gap by 3% on average, while Abbe numbers were about a quarter too high, and absorption near the edge was often only half the measured."}, "notes": ["The onsets share the error of HSE06's gap. In our tests on 19 crystals other than halides to which it gave over 6 eV, HSE06 missed the measured gap, mostly an edge of absorption, by 0.65 eV on average, and was usually too narrow.", "The remaining notes are on the crystal's structure and ground state.", "The gap in r²SCAN is typically 20 to 30% too narrow, by our tests."], "caution": "The crystal's structure or ground state is in some doubt; see the notes after the results.", "values": {"refractive_index_at_long_wavelengths": 1.57, "electronic_permittivity": 2.48, "refractive_index_at_589_nm": 1.59, "refractive_index_at_589_nm_by_polarisation": {"perpendicular to the ab plane": 1.57, "along b": 1.59, "along a": 1.6}, "birefringence_at_long_wavelengths": 0.022, "birefringence_at_589_nm": 0.022, "abbe_number": 71, "onset_of_direct_absorption_at_1_per_μm_eV": 6.84, "onset_above_band_gap_eV": 0.81, "onset_of_direct_absorption_at_10_per_μm_eV": 7.57, "direct_absorption_at_589_nm_per_μm": 0, "efficiency_of_an_ideal_solar_cell_0.5_μm_thick_by_direct_absorption_percent": 0.0}, "structure": {"cell": {"a": 5.385, "b": 10.391, "c": 10.084, "beta": 118.81}, "sites": [["In", "4e", 0.1229, 0.1714, 0.2111], ["H", "4e", 0.0869, 0.0394, 0.7419], ["H", "4e", 0.3751, 0.1546, 0.5288], ["H", "4e", 0.3589, 0.5466, 0.2891], ["H", "4e", 0.4035, 0.6857, 0.0258], ["P", "4e", 0.2676, 0.6431, 0.6742], ["O", "4e", 0.06, 0.6666, 0.7362], ["O", "4e", 0.161, 0.7091, 0.5193], ["O", "4e", 0.1506, 0.5501, 0.2402], ["O", "4e", 0.2961, 0.4966, 0.66], ["O", "4e", 0.42, 0.1377, 0.447], ["O", "4e", 0.4413, 0.2011, 0.7146]], "relaxed_in": "r²SCAN", "starting_structure": "a measured one from the Crystallography Open Database"}, "ground_state": {"method": "r²SCAN", "program": "dft", "energy_above_hull_meV_per_atom": 0, "magnetic_order": "none"}, "notes_on_the_results": {"notes": ["Every transition is moved up by 1.22 eV, which makes the least direct gap 6.04 eV, as in HSE06. That is also its band gap.", "The transition across r²SCAN's least direct gap, at Γ, is weak: its Kane energy 2|p|²/m is 0.02 eV, as a mean over polarisations. The first transition at that point whose mean Kane energy is 1 eV or more lies 1.43 eV higher.", "Direct absorption that is under 1 per μm, but can still matter in a thick piece, begins at the least direct gap of 6.04 eV.", "Some polarisation reaches 1 per μm at 6.77 eV, and at 6.93 eV all of them do, a spread of 0.15 eV. The first polarisation lies at 43° from a and the last along b, 90° apart.", "Up to 13 eV, the mean ε₂, smoothed by 0.1 eV, has peaks of 1.5 at 8.2 eV, 0.97 at 9.9 eV and 2.7 at 12.0 eV.", "The remaining notes are on the crystal's structure and ground state.", "The crystal's relaxation moved far from the starting structure."]}, "run_times": {"this_property": ["HSE06 single point with band energies (48 atoms, 12 k-points, bands at 6 k-points): 38 s on 16 vCPUs (AMD EPYC).", "r²SCAN single point with independent-particle optics, 2 runs (48 atoms, 32 k-points): 18 s (1 k-point for the optics, 79 empty bands) and 5.4 min (119 empty bands, k·p interpolation between the k-points) on 16 vCPUs (AMD EPYC).", "Together these used 1.7 vCPU-hours."]}}